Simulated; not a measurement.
{"formula": "YVB4", "space_group": "Pbam", "property": "optical response and colour of a metal", "method": {"name": "r²SCAN", "program": "dft", "known_error": "In our tests on 21 metals, its reflectance near 633 nm missed the measured one by 4 percentage points in the median, but by 19 to 28 in copper, TiN and AuAl₂, and in an earlier test by 38 in VN."}, "notes": ["The spectrum is that of independent particles, without local fields or spin–orbit coupling. The free electrons' damping isn't calculated, but taken as 0.1 eV. The transitions between bands are smeared by 0.1 eV, and their lifetimes, which would smooth peaks and dips, are left out.", "A reflectance is a flat surface's at normal incidence, and the colour is that of its mirror reflection in daylight. They and ε are means over polarisations. The film is free-standing and has that mean ε, and the sunlight is AM1.5G. The sphere is far smaller than the wavelength, and a value for a range is a mean over photon energy.", "The lowest plasmon is taken as the first energy at which ε₁ rises through zero with an ε₂ under 2, or under 5 if that zero is sharp. The strongest peak of energy loss can lie far higher. Over 8 eV ε₁ often grazes zero, so the plasmon can be many eV wide, and another zero could have counted. Its energy hasn't been tested against measurement."], "values": {"unscreened_plasma_energy_of_free_electrons_eV": 1.88, "least_unscreened_plasma_energy_over_polarisations_eV": 1.43, "polarisation_of_plasmon_and_onset": "along c", "lowest_plasmon_eV": 19.98, "interband_onset_eV": null, "reflectance_percent": {"450 nm": 45, "550 nm": 46, "633 nm": 47, "650 nm": 48}, "permittivity_at_633_nm": {"ε1": 6.0, "ε2": 17}, "interband_ε2": {"0.5 eV": 37, "0.75 eV": 29, "1 eV": 27, "1.25 eV": 24, "1.5 eV": 19, "2 eV": 17, "3 eV": 12, "5 eV": 10}, "colour_CIELAB": {"L*": 74, "a*": -1, "b*": 1, "C*": 1}, "sunlight_absorbed_by_an_opaque_piece_percent": 51, "daylight_through_a_10_nm_film_percent": 26, "width_of_hyperbolic_range_eV": 0.0, "absorption_of_a_small_sphere_in_water_um2_per_um3": {"400 to 700 nm": 14, "700 to 1350 nm": 5.1}, "mean_interband_ε2_from_800_to_2500_nm": 26}, "structure": {"cell": {"a": 6.004, "b": 11.62, "c": 3.439}, "sites": [["Y", "4g", 0.1239, 0.1515, 0], ["V", "4g", 0.1266, 0.4174, 0], ["B", "4h", 0.0233, 0.6918, 0.5], ["B", "4h", 0.1144, 0.5473, 0.5], ["B", "4h", 0.1364, 0.9675, 0.5], ["B", "4h", 0.2146, 0.8147, 0.5]], "relaxed_in": "r²SCAN", "starting_structure": "a calculated one from the Materials Project"}, "ground_state": {"method": "r²SCAN", "program": "dft", "energy_above_hull_meV_per_atom": 0, "magnetic_order": "none"}, "notes_on_the_results": {"notes": ["The free electrons' plasma energy is 1.88 eV (1.4 along a, 1.8 along b and 2.3 along c). The plasmon is given for light polarised along c, where the crystal conducts best. That polarisation's ε₁ first rises through zero at 0.76 eV, but with an ε₂ of 25 that is too damped to count as a plasmon. The lowest zero that is sharp, or has little loss, is the plasmon at 19.98 eV.", "For light polarised along c, the ε₂ of the transitions between bands is already over 1 at 0.3 eV, the lowest energy that is looked at, so no onset is given. A clear window, in which it stays under 1 just above the plasmon, is looked for only where the plasmon lies under 5 eV.", "At 633 nm, depending on the polarisation, it reflects 46% along a, 48% along b and 46% along c, a contrast of 2 points.", "The absorption of a small sphere of it in water has no strong, clear peak between 0.5 and 5 eV, but rises to 40 μm² per μm³ by 5 eV. The sphere's plasmon needs ε₁ near −3.5 and a small ε₂.", "From 5.16 eV to 8 eV, the highest that is looked at, ε₁ is negative for one polarisation and positive for another, and that is the widest of several such stretches. But to count as hyperbolic it has to be larger in size than ε₂ in both, and no such range is 0.05 eV wide. Within that stretch it comes nearest at 5.48 eV, where ε is 1.7 + 8.3i along a, 2.1 + 7.9i along b and −3.5 + 11i along c."]}, "run_times": {"this_property": ["r²SCAN single point with independent-particle optics (24 atoms, 252 k-points, 121 empty bands): 32 min on 16 vCPUs (Intel Xeon)."]}}